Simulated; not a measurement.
{"formula": "Bi(BF4)3", "space_group": "P6_3/m", "property": "point defect", "of": {"defect": "Pb on Bi's site"}, "method": {"name": "HSE06 supercell at one k-point, with the atoms held where r²SCAN left them after a search in PBEsol, and corrected for its size", "program": "VASP 6.6.1, with our DFT code for the band gap and the permittivities, and pydefect 0.10.1 for the correction"}, "notes": ["Charges from +1 to −1 were calculated, in a supercell of 96 atoms whose images lie 10.6 Å apart. There, at one mean-value k-point, away from Γ, VASP relaxed nine defect structures with PBEsol, and then, with r²SCAN, the best at each charge that the defect held. A relaxation stops, often at its first step in the second functional, once it is predicted to gain under 4 meV more in the first or 8 meV in the second, and that gain is counted. One that runs out of steps may have up to 50 meV left. The size correction (after Kumagai and Oba) uses a static permittivity of 7.1 to 12.9 by axis.", "Spin–orbit coupling is left out, and could move a level in the 6p shell of Pb by half an eV or more, though hardly one in its 6s shell.", "Only the nearest neighbours are listed, so longer bonds may be left out.", "In such a compound of Bi, HSE06's gap may be too wide as well as too narrow, and the levels' depths err with it.", "The remaining notes are on the crystal's structure and ground state.", "Without spin–orbit coupling, the gap in r²SCAN of a compound of Pb, Bi or Po can be far wider than the real one, as it is in PbTe and Bi₂Te₃.", "With spin–orbit coupling a gap in r²SCAN is usually too narrow, so it needn't be nearer the real one than the gap without."], "values": {"host_band_gap_eV": 7.96, "stable_charges": [1, -1], "further_charges_may_be_stable": true, "transition_levels": [{"charges": "+1/-1", "above_valence_band_eV": 1.66, "below_conduction_band_eV": 6.3}]}, "structure": {"cell": {"a": 8.947, "c": 5.754}, "sites": [["Bi", "2c", "1/3", "2/3", 0.25], ["B", "6h", 0.3836, 0.0923, 0.25], ["F", "6h", 0.0245, 0.4738, 0.25], ["F", "6h", 0.2123, 0.0115, 0.25], ["F", "12i", 0.2018, 0.7456, 0.5515]], "relaxed_in": "r²SCAN", "starting_structure": "a guess, made by putting other elements into another crystal's structure, and relaxing or resizing it with learned potentials"}, "ground_state": {"method": "r²SCAN", "program": "our DFT code", "energy_above_hull_meV_per_atom": 0, "magnetic_order": "none"}, "notes_on_the_results": {"notes": ["VASP then ran HSE06 on three of the defect's structures and on the perfect cell, with the atoms held. Those are the states that were stable in r²SCAN or might become so, and the hybrid hasn't tested any other charge. The valence-band top is the perfect cell's highest level, moved by r²SCAN's step from its k-point to the true top, and the gap of 8.0 eV is HSE06's by our DFT code. These values leave out spin–orbit coupling, which narrows the ground state's gap by 1.62 eV.", "As the Fermi level rises through the gap, the defect's charge goes from +1 to −1. (+1/−1) lies 1.66 eV above the valence-band top and 6.30 eV below the conduction-band bottom. It takes more than one electron at once, but there the charge 0 lies 0.05 eV higher, so near that a negative U isn't shown.", "Counting from the valence-band top, the study from r²SCAN's energies, in the same gap, has (+1/0) at 1.88 eV; (0/−1) at 1.93 eV.", "At a charge of −1, it has 9 F at 2.52 to 2.56 Å, where Bi had 9 F at 2.39 to 2.42 Å. At a charge of +1, it has 9 F at 2.23 to 2.33 Å, where Bi had 9 F at 2.39 to 2.42 Å."], "on_the_method": {"known_error": "Only two deep acceptors' levels were checked, which were 0.06 and 0.13 eV deeper than measured."}}, "run_times": {"this_property": ["Our DFT code, HSE06 single point with band energies (32 atoms, 36 k-points, bands at 1 k-point): 1.9 min on 16 vCPUs (AMD EPYC).", "Our DFT code, r²SCAN single point with band energies (32 atoms, 80 k-points, bands at 4 k-points): 8 s on 16 vCPUs (AMD EPYC).", "Our DFT code, r²SCAN DFPT Γ-point phonons, permittivity and Born charges with their ground state (32 atoms, 36 k-points, further k-points of its own for the field's response): 67 s on 16 vCPUs (AMD EPYC).", "pydefect, finite-size charge corrections, 10 runs: 2 to 3 s each on 4 vCPUs (AMD EPYC), summing to 25 s.", "Its runs, timed or not, include those on the perfect crystal, and the semilocal search for the defect's structures."]}}